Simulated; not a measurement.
{"formula": "ZnTaO3F", "space_group": "P-1", "property": "dielectric response", "method": {"name": "r²SCAN perturbation theory, at 0 K", "program": "dft", "known_error": "In our tests against measurements, in r²SCAN, electronic permittivities under 5, in transition metals' compounds, were typically 10% off (4 crystals), and static ones under 20 were 4% off (85, mostly measured at room temperature)."}, "notes": ["The indices and the reflectance, at normal incidence, hold well below the gap and above the vibrations, and the polarisability is by Clausius and Mossotti's relation. A single permittivity is a mean over directions, and the single index and the reflectance follow from the mean electronic permittivity. The principal indices are listed lowest first, and the birefringence is their spread.", "Tensors have x along a and y in the plane of a and b, and a Born tensor is that of the atom at its site's listed position, with a row for each direction of the field. An element's sites are numbered in the structure's order.", "The listed frequencies are harmonic, at Γ and transverse, with each degenerate set given once. Stability away from Γ wasn't calculated.", "The values leave out spin–orbit coupling.", "The remaining notes are on the crystal's structure and ground state.", "In a wide-gap oxide of Ti, V, Nb, Ta, Mo or W, the gap in r²SCAN is typically 0 to 15% below the measured edge of absorption, by our tests."], "structure": {"cell": {"a": 3.788, "b": 6.655, "c": 6.503, "alpha": 69.05, "beta": 88.51, "gamma": 87.3}, "sites": [["Zn", "2i", 0.1253, 0.3488, 0.2076], ["Ta", "2i", 0.2494, 0.1603, 0.7856], ["O", "2i", 0.212, 0.384, 0.9021], ["O", "2i", 0.2431, 0.3097, 0.4955], ["O", "2i", 0.2504, 0.9191, 0.1417], ["F", "2i", 0.2679, 0.8665, 0.739]], "relaxed_in": "r²SCAN", "starting_structure": "a calculated one from the Open Quantum Materials Database"}, "values": {"static_permittivity": 12.6, "electronic_permittivity": 3.63, "ionic_permittivity": 8.97, "refractive_index": 1.91, "principal_refractive_indices": [1.83, 1.914, 1.973], "birefringence": 0.143, "reflectance_below_the_gap": 0.097, "electronic_polarisability_Å3_per_formula_unit": 8.53, "static_permittivity_tensor": [[14.5, -2.7, 0.46], [-2.7, 15.1, 0.97], [0.46, 0.97, 8.22]], "electronic_permittivity_tensor": [[3.64, -0.09, 0.08], [-0.09, 3.42, 0.12], [0.08, 0.12, 3.84]], "born_charges_e": [{"site": "Zn", "mean": 2.41, "tensor": [[2.01, -0.08, 0.08], [-0.17, 2.49, 0.1], [0.17, 0.29, 2.73]]}, {"site": "Ta", "mean": 5.6, "tensor": [[6.32, -0.2, 0.16], [-0.11, 5.11, 0.26], [0.07, 0.2, 5.39]]}, {"site": "O1", "mean": -2.15, "tensor": [[-1.35, 0.3, 0.05], [0.4, -3.28, -0.79], [0.02, -0.82, -1.82]]}, {"site": "O2", "mean": -1.86, "tensor": [[-0.94, 0, -0.18], [0.03, -0.93, 0.05], [-0.2, 0.25, -3.7]]}, {"site": "O3", "mean": -2.6, "tensor": [[-4.78, 0.1, -0.13], [0.06, -1.25, 0.47], [-0.07, 0.44, -1.76]]}, {"site": "F", "mean": -1.41, "tensor": [[-1.25, -0.12, 0.02], [-0.21, -2.14, -0.09], [0.01, -0.36, -0.84]]}], "infrared_active_frequencies_cm-1": [95, 129, 169, 194, 229, 251, 305, 313, 365, 403, 436, 494, 570, 676, 934], "permittivity_that_each_adds": [0.39, 2.38, 0.51, 0.88, 0.85, 0.79, 0.32, 0.3, 0.02, 0.62, 0.31, 0.16, 0.89, 0.38, 0.18], "other_optical_frequencies_cm-1": [68, 103, 114, 115, 131, 179, 220, 228, 293, 311, 332, 391, 405, 433, 478, 691, 762, 949], "highest_polar_longitudinal_frequency_cm-1": 1015}, "ground_state": {"method": "r²SCAN", "program": "dft", "energy_above_hull_meV_per_atom": 33, "magnetic_order": "none"}, "notes_on_the_results": {"notes": ["Of the 8.97 that the ions add to the mean permittivity, 2.38 comes from the vibration at 129 cm⁻¹ (kinetic energy 64% Zn, 14% O, 11% F and 10% Ta), 0.89 from that at 570 cm⁻¹ (93% O) and 0.88 from that at 194 cm⁻¹ (41% F, 30% O, 19% Ta and 10% Zn). The lowest vibration that adds 0.1 or more is at 95 cm⁻¹ (70% Zn and 24% Ta), and adds 0.39. The polar vibrations' mean frequency, weighted by what each adds and taken over inverse squares, is 182 cm⁻¹.", "The lowest optical vibration's kinetic energy is 80% Zn, and the highest one's 94% O.", "The structure's symmetry forbids piezoelectricity."]}, "run_times": {"this_property": ["r²SCAN DFPT Γ-point phonons, permittivity and Born charges with their ground state (12 atoms, 54 k-points, further k-points of its own for the field's response): 24 s on 16 vCPUs (AMD EPYC)."]}}